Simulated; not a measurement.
{"material": "ZrW₂ on 6H-SiC(0001)", "family": "contacts to silicon carbide", "design": {"semiconductor": "6H-SiC", "face": "(0001)", "contact": "ZrW2"}, "name": "ZrW₂ on 6H-SiC(0001)", "semiconductor": "6H-SiC", "semiconductor_face": "(0001)", "contact": "ZrW2", "contact_structure": "relaxed from COD 1540828", "contact_space_group": "Fd-3m", "spin": "none, so any magnetic order is left out", "terminating_element": null, "segregated_element": null, "method": "Periodic cells of alternating semiconductor and contact, each with two interfaces and its own orientation of the contact, which takes the strain. The learned potential PET-MAD chose each cell's endings and arrangement. Our DFT code then relaxed all but the semiconductor's middle in r²SCAN (PAW, 480 eV). A barrier joins r²SCAN's Fermi level to the bulk's HSE06 band edges through the electrostatic potential in that middle, with spin–orbit coupling in the valence edge. It is the named face's, and the interface energy is the mean of that face's and the opposite one's. The interface energy is against the bulk semiconductor and the strained contact, whose strain energy is the learned potential's, at the chemical potentials given, which are in the middle of any range that is left free, and against the pure element for any added atoms. That with no reservoir has each cell at the potentials that favour it least, of those that the two crystals allow. A relaxation has settled once its forces are under 0.12 eV/Å and the next step promises under 0.03 eV, or once they are under 0.35 eV/Å and two steps have gained under 0.03 eV.", "check_against_measurements": {"summary": "This method failed its comparison with measurements on such contacts. Against 8 published barriers of cleanly laid or reacted contacts on bare 6H-SiC, it was 0.39 eV off (root mean square), and 0.18 eV too high on average. Seven more, on oxygen-covered 3C-SiC, were 0.71 eV too low. Over all 15, the difference between two contacts was 0.51 eV off, which is worse than the 0.41 eV of predicting none, and had the right sign in only 12 of 23 pairs that differ by 0.2 eV or more. Most compounds, and interface energies, are unchecked. The calculated gaps are 0.11 to 0.14 eV under the measured ones in Hara's thesis (Kyoto University). So these values are this method's, and aren't known to be a real contact's.", "properties": {}}, "notes": ["with one cell, the barrier is that of the arrangement found, and another search could give a different one", "on this polar face the barrier is rough, as the potential's slope in the semiconductor's middle is followed in a straight line to the face", "every interface is clean and at 0 K; the search lets the outer 3 to 4 Å of each crystal mix, which for a reactive metal can take up most or all of the contact, as that may be only 11 Å thick", "the search is short and can miss the lowest arrangement, and the barriers have no image lowering or band bending", "the k-mesh is shifted to leave out the zone's centre, so states at a band's very edge aren't sampled; a negative barrier means that the Fermi level lies in the band, and its size is rough", "VASP supplied the band edges' small steps from the k-mesh to the true extrema, and the spin–orbit shift", "the search could add or remove outer atoms, so the element that meets the contact needn't be the one that usually ends this face"], "electron_barrier_eV": 0.88, "hole_barrier_eV": 2.03, "hse06_band_gap_eV": 2.91, "interface_energy_J_per_m2": 0.6, "interface_energy_with_no_reservoir_J_per_m2": 0.9, "values_are": "means over the cells", "cells_without_a_result": 0, "barrier_standard_error_eV": 0.27, "barrier_standard_error_is": "from the 0.27 eV by which such a contact's cells usually scatter", "chemical_potentials_against_the_elements_eV": {"Si": -0.36, "C": -0.36, "Zr": -0.21, "W": -0.1}, "cells": [{"contact_face": "(111)", "contact_strains_percent": [-1.2, -1.2], "area_angstrom2": 24.6, "formula": "C24Si26W12Zr7", "electron_barrier_eV": 0.88, "hole_barrier_eV": 2.03, "interface_energy_J_per_m2": 0.6, "rough_electron_barrier_at_the_opposite_face_eV": 1.36, "k_mesh": [6, 6, 1], "largest_force_eV_per_angstrom": 0.079, "relaxation_settled": true, "thickest_mixed_layer_angstrom": 0.0, "contact_atoms": 19, "contact_atoms_over_3.6_angstrom_from_the_semiconductors": 12, "structure_from_the_learned_potential": {"lattice_angstrom": [[0.0, 5.329, 0.0], [-4.615, -2.664, 0.0], [0.001, -1.773, 35.441]], "species": ["W", "W", "W", "Zr", "Si", "Si", "C", "C", "C", "Si", "Si", "Si", "C", "C", "C", "Si", "Si", "Si", "C", "C", "C", "Si", "Si", "Si", "C", "C", "C", "Si", "Si", "Si", "C", "C", "C", "Si", "Si", "Si", "C", "C", "C", "Si", "Si", "Si", "C", "C", "C", "Si", "Si", "Si", "C", "C", "C", "Si", "Si", "Si", "Zr", "W", "Zr", "W", "W", "W", "Zr", "W", "Zr", "W", "W", "W", "Zr", "W", "Zr"], "cartesian_positions_angstrom": [[-0.776, 3.12, -11.754], [-3.068, -0.889, -11.752], [-0.78, 0.435, -11.754], [-3.08, 1.777, -10.186], [-4.623, -0.887, -9.732], [-1.54, 4.442, -9.731], [-3.078, 1.777, -7.884], [-0.001, 1.776, -7.842], [-1.54, -0.888, -7.843], [-3.078, 0.032, -7.242], [-4.589, 2.648, -7.242], [-1.567, 2.648, -7.242], [-3.077, -0.002, -5.346], [-0.002, 0.0, -5.346], [-1.539, 2.664, -5.346], [-0.0, 1.776, -4.719], [-1.538, 4.44, -4.719], [-3.077, 1.776, -4.72], [0.0, 1.776, -2.831], [-1.538, 4.441, -2.831], [-3.077, 1.776, -2.831], [-1.538, 0.888, -2.204], [-3.077, -1.776, -2.204], [0.0, 3.553, -2.204], [-1.538, 0.888, -0.317], [-3.077, -1.776, -0.317], [0.0, 3.553, -0.317], [-3.077, 0.0, 0.314], [0.0, 0.0, 0.314], [-1.538, 2.664, 0.314], [-3.077, 0.0, 2.206], [0.0, 0.0, 2.206], [-1.538, 2.664, 2.206], [-1.538, 0.888, 2.831], [-3.077, -1.776, 2.831], [0.0, 3.553, 2.831], [-1.537, 0.889, 4.726], [-3.078, -1.777, 4.726], [-0.001, 3.556, 4.726], [0.001, 1.782, 5.344], [-1.544, 4.441, 5.344], [-3.075, 1.774, 5.345], [-4.612, -0.88, 7.245], [-3.07, 1.771, 7.246], [-1.545, 4.44, 7.245], [-4.614, 2.665, 7.83], [-1.537, 2.666, 7.86], [-3.076, 0.001, 7.894], [-4.617, 2.665, 9.707], [-1.541, 2.665, 9.773], [-3.078, 0.001, 9.822], [-0.042, 1.726, 10.384], [-1.474, 4.43, 10.385], [-3.103, 1.838, 10.385], [-3.076, 0.002, 12.33], [-1.536, 2.666, 12.345], [-4.614, 2.665, 13.044], [-0.01, 2.668, 14.778], [-2.299, 3.983, 14.775], [-2.296, 1.344, 14.778], [-4.614, 2.664, 16.425], [-3.076, 0.001, 17.014], [-1.538, 2.664, 17.541], [-1.537, 0.003, 19.224], [-3.844, -1.329, 19.226], [-3.843, 1.333, 19.226], [-1.539, 2.667, 20.897], [-4.616, 2.668, 21.429], [-3.078, 0.001, 21.996]]}, "structure_relaxed_in_r2scan": {"lattice_angstrom": [[0.0, 5.329, 0.0], [-4.615, -2.664, 0.0], [0.005, -1.77, 35.427]], "species": ["W", "W", "W", "Zr", "Si", "Si", "C", "C", "C", "Si", "Si", "Si", "C", "C", "C", "Si", "Si", "Si", "C", "C", "C", "Si", "Si", "Si", "C", "C", "C", "Si", "Si", "Si", "C", "C", "C", "Si", "Si", "Si", "C", "C", "C", "Si", "Si", "Si", "C", "C", "C", "Si", "Si", "Si", "C", "C", "C", "Si", "Si", "Si", "Zr", "W", "Zr", "W", "W", "W", "Zr", "W", "Zr", "W", "W", "W", "Zr", "W", "Zr"], "cartesian_positions_angstrom": [[-0.77, 3.114, -11.727], [-3.071, -0.89, -11.727], [-0.776, 0.439, -11.732], [-3.073, 1.784, -10.194], [-4.617, -0.892, -9.715], [-1.536, 4.443, -9.716], [-3.077, 1.777, -7.879], [-0.0, 1.775, -7.85], [-1.538, -0.888, -7.851], [-3.076, 0.028, -7.242], [-4.591, 2.65, -7.241], [-1.563, 2.65, -7.242], [-3.077, -0.002, -5.344], [-0.001, 0.001, -5.343], [-1.537, 2.666, -5.343], [-0.0, 1.776, -4.72], [-1.538, 4.441, -4.72], [-3.077, 1.776, -4.72], [0.0, 1.776, -2.831], [-1.538, 4.441, -2.831], [-3.077, 1.776, -2.831], [-1.538, 0.888, -2.204], [-3.077, -1.776, -2.204], [0.0, 3.553, -2.204], [-1.538, 0.888, -0.317], [-3.077, -1.776, -0.317], [0.0, 3.553, -0.317], [-3.077, 0.0, 0.314], [0.0, 0.0, 0.314], [-1.538, 2.664, 0.314], [-3.077, 0.0, 2.206], [0.0, 0.0, 2.206], [-1.538, 2.664, 2.206], [-1.538, 0.888, 2.831], [-3.077, -1.776, 2.831], [0.0, 3.553, 2.831], [-1.536, 0.888, 4.721], [-3.078, -1.778, 4.721], [-0.002, 3.555, 4.721], [0.003, 1.781, 5.344], [-1.544, 4.442, 5.344], [-3.075, 1.771, 5.343], [-4.61, -0.88, 7.236], [-3.074, 1.768, 7.236], [-1.548, 4.442, 7.236], [-4.615, 2.665, 7.834], [-1.539, 2.665, 7.846], [-3.077, 0.0, 7.905], [-4.616, 2.665, 9.696], [-1.54, 2.665, 9.735], [-3.078, 0.0, 9.833], [-0.06, 1.723, 10.406], [-1.463, 4.417, 10.406], [-3.095, 1.854, 10.407], [-3.079, -0.0, 12.349], [-1.538, 2.666, 12.441], [-4.614, 2.666, 13.163], [-0.008, 2.662, 14.811], [-2.301, 3.989, 14.809], [-2.304, 1.341, 14.809], [-4.615, 2.664, 16.459], [-3.076, 0.0, 17.039], [-1.537, 2.665, 17.58], [-1.537, 0.002, 19.249], [-3.843, -1.329, 19.25], [-3.843, 1.333, 19.25], [-1.537, 2.664, 20.94], [-4.612, 2.668, 21.467], [-3.072, 0.005, 22.041]]}}], "notes_on_the_results": {"notes": ["the search could add or remove atoms at the chemical potentials given, as if from a reservoir, and the interface energy includes what that gained; had the two crystals been their only source, with pure elements left over, the same cells would give 0.90 J/m², or less if those elements reacted in turn"]}, "run_times": ["structure search with the learned potential PET-MAD (69 atoms): 362 s on 16 vCPUs (AMD EPYC).", "r²SCAN relaxation in our DFT code (69 atoms): 143 s on 16 vCPUs (Intel Xeon).", "r²SCAN single point in our DFT code (69 atoms): 108 s on 16 vCPUs (AMD EPYC)."]}